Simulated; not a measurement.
{"property": "core-level binding energies and their shifts (XPS)", "surface": "bare W(110)", "species": "What this step leaves on the surface.", "step": "Dissociative adsorption, on bare W(110): RuCp₂ dissociates at its bond to Cp", "equation": "RuCp₂ → Ru(C₅H₅)* + C₅H₅*", "notation": "A star marks what is bound to the surface. Cp is cyclopentadienyl.", "molecules": ["RuCp₂, bis(cyclopentadienyl)ruthenium"], "structure_from": "r²SCAN+rVV10 in our DFT code relaxed it, after a search with a learned potential. In that functional the step's energy is -5.02 eV, where a negative one is downhill. That doesn't show that the step occurs, and the product may have lower forms.", "series": ["Core levels after a step on several surfaces: RuCp₂ dissociates at its bond to Cp, changing the surface", "Core levels after a step on bare W(110): M(C₅H₅)₂ dissociates at its bond to Cp, changing the central atom M"], "slab": "The slab was cut from the bulk crystal, with 4 atomic layers. The lowest 2 are held at the bulk's places. Here its cell has 64 W, Ru, 10 C and 10 H in all, on 1.13 nm², which makes 0.88 of the added species per nm².", "definition": "A binding energy is the energy that takes one electron out of that atom's core shell, with the other electrons relaxed and the nuclei held, as in the main line of an X-ray photoelectron spectrum (XPS). It counts from the Fermi level. For a shift from a gas, the clean face's work function is added. A shift is this line less the other, so that a positive one is a higher binding energy. Its initial-state part is the change in the depth of the shell's Kohn–Sham level without a hole, and its final-state part is the rest, which is negative where the hole is better screened. Satellites, multiplets and vibrations are left out.", "method": "Plane-wave PAW DFT in VASP 6.6.1, in r²SCAN, RPBE and PBEsol, all on that one structure, with a cutoff of 450 eV, real-space projectors, Gaussian smearing of 0.15 eV, a Γ-centred 3×3 mesh, and the Coulomb kernel cut off across the vacuum. The PAW files are W_sv_GW, Ru, C and H. Each energy is the difference of two self-consistent total energies, with and without the hole (ΔSCF). The hole is spherical and has no spin, and the rest of the core is frozen. The runs have no spin. The electron goes to the Fermi level. Our own classical correction, for a charge and its mirror image with the calculated dipole, takes out the repulsion of the hole's periodic images. Charges are Bader's, from critic2, and count the hole's own. They're only a rough guide to a shift, since a hole makes its atom's basin swell, and the border between two atoms of one element moves easily. So a species' gain of Bader electrons overstates what the hole draws from the slab, most of all where its atom is bonded to the surface. A bond here is a distance within about 0.4 Å of the sum of two covalent radii.", "scale": "The calculation gives only differences, so each functional is made to match one measured line of each element, which no shift depends on: Ru 3d5/2 at 280 eV from the Fermi level in ruthenium (as given by the X-Ray Data Booklet); C 1s at 290.84 eV in CH4 gas (as given by Wang and Chong, 2025); W 4f7/2 at 31.4 eV from the Fermi level in tungsten (as given by the X-Ray Data Booklet).", "known_errors": "Our lab check was on faces of metals, clean and with atoms or small molecules. r²SCAN missed 19 measured shifts of the substrate's own top atoms by 0.07 eV on average, or 20% of their mean size (RPBE by 0.06 eV and PBEsol by 0.06 eV), and by 0.1 at most, and had the right sign in 15 of the 15 of 0.2 eV or more. It missed 34 binding energies by 0.20 eV on average, or 0.05% (RPBE by 0.26 eV and PBEsol by 0.27 eV), and by 0.7 at most. In a change of those from one species or surface to another it missed by 0.29 eV, or 23% of the changes' mean size. That met our own marks. It had no case like this one, with such a species on this sort of substrate, so these values' errors may be larger. A transition metal's own line in a compound is less sure: r²SCAN missed 6 measured shifts of Ti, Cr, Fe and Co between gases by 0.45 eV on average, or 18% (HSE06 by 0.30 eV). The scale of Ru is set in a metallic crystal, and carries over to other materials less well. On such scales r²SCAN's binding energies of gases were off from measurements by -0.1 to +0.1 eV for Sn, -1.2 to -0.3 eV for Ti, -1.1 to -0.3 eV for Cr, +0.3 to +0.4 eV for Fe and +0.2 to +0.9 eV for Co (at most 0.3%), and no other element was tested. A distance between such a line and another element's has that error too, and shifts between like compounds should be surer. On the molecules by which we chose the PAW files, r²SCAN's shifts differed on average from those of all-electron PySCF, whose whole core relaxes, by 0.34 eV for Ru (5%; 3 molecules; 0.07 eV in the final-state part alone), 0.05 eV for C (1%; 10 molecules; 0.03 eV in the final-state part alone) and 0.07 eV for W (1%; 4 molecules; 0.03 eV in the final-state part alone). In tests on Al, Cu or Ru, a line moved by 0.02 eV on average and 0.07 at most with the holes twice as far apart, at the same coverage (6 holes, in PBEsol); by 0.01 eV on average and 0.02 at most with a finer k-mesh (6 holes, in PBEsol); by 0.04 eV on average and 0.14 at most with a cutoff of 600 eV and exact projectors (6 holes, in r²SCAN). At the top of a tall species the holes' distance moved one by 0.11 eV. No thicker slab of a metal was tested. No shift of a surface species from a free molecule was checked against measurements, and such a one also has the error of the face's vacuum level. The lines are for this coverage, and include the field of the species in the other cells. In three PBEsol tests outside metals, a quarter of the coverage moved a line by 0.14 to 0.37 eV, or 14 to 27% of the species' change to the vacuum level. A line also depends on its structure: bonds 0.02 Å shorter moved one molecule's Hf 4f by 0.22 eV.", "substrate": {"about": "Its own lines are of a hole in a supercell of 64 atoms of the bulk crystal, at the slab's calculated lattice. The scales' crystals have lattices of their own, so even a pure metal's line can differ a little from the one that sets its scale.", "binding_energy_eV": {"W 4f7/2": {"r²SCAN": 31.39, "RPBE": 31.39, "PBEsol": 31.39}}, "clean_face's_work_function_eV": {"r²SCAN": 4.92, "RPBE": 4.68, "PBEsol": 4.92}, "work_function_with_the_species_in_r²SCAN_eV": 4.1}, "lines": [{"line": "Ru 3d5/2", "atom": "Ru1", "which_is": "Ru in C5H5Ru, bonded to 5 C, and to 4 W of the surface", "atoms_like_it_with_itself": 1, "bond_lengths_ang": {"C": [2.31, 2.32, 2.33, 2.33, 2.34], "surface W": [2.44, 2.44, 2.82, 2.9]}, "height_over_the_clean_face's_outermost_heavy_atom_ang": 1.9, "binding_energy_eV": {"r²SCAN": 279.62, "RPBE": 279.6, "PBEsol": 279.58}, "shifts": [{"from": "free RuCp2's Ru bonded to 10 C", "eV": {"r²SCAN": -1.23, "RPBE": -1.38, "PBEsol": -1.22}, "initial-state_part_in_r²SCAN_eV": 1.82, "final-state_part_in_r²SCAN_eV": -3.05}], "in_r²SCAN": {"bader_charge_without_and_with_the_hole_e": [-0.33, -0.56], "species'_gain_of_bader_electrons_with_the_hole": 1.12, "correction_for_the_hole's_images_already_included_eV": 0.0}}, {"line": "C 1s", "atom": "C2", "which_is": "C in C5H5, bonded to H and 2 C, and to W of the surface", "atoms_like_it_with_itself": 2, "bond_lengths_ang": {"H": [1.08], "C": [1.47, 1.49], "surface W": [2.14]}, "height_over_the_clean_face's_outermost_heavy_atom_ang": 2.2, "binding_energy_eV": {"r²SCAN": 283.63, "RPBE": 283.68, "PBEsol": 283.79}, "shifts": [{"from": "free RuCp2's C bonded to H, 2 C and Ru", "eV": {"r²SCAN": -1.54, "RPBE": -1.65, "PBEsol": -1.51}, "initial-state_part_in_r²SCAN_eV": 0.95, "final-state_part_in_r²SCAN_eV": -2.49}], "in_r²SCAN": {"bader_charge_without_and_with_the_hole_e": [-0.27, -1.21], "species'_gain_of_bader_electrons_with_the_hole": 0.88, "range_of_the_like_atoms'_initial-state_shifts_from_this_one_eV": [0.0, 0.09], "correction_for_the_hole's_images_already_included_eV": 0.0}}, {"line": "C 1s", "atom": "C3", "which_is": "C in C5H5, bonded to H and 2 C, and to W of the surface", "atoms_like_it_with_itself": 2, "bond_lengths_ang": {"H": [1.08], "C": [1.47, 1.48], "surface W": [2.37]}, "height_over_the_clean_face's_outermost_heavy_atom_ang": 2.1, "binding_energy_eV": {"r²SCAN": 284.17, "RPBE": 284.2, "PBEsol": 284.32}, "shifts": [{"from": "free RuCp2's C bonded to H, 2 C and Ru", "eV": {"r²SCAN": -1.0, "RPBE": -1.13, "PBEsol": -0.98}, "initial-state_part_in_r²SCAN_eV": 1.58, "final-state_part_in_r²SCAN_eV": -2.58}], "in_r²SCAN": {"bader_charge_without_and_with_the_hole_e": [-0.35, -1.22], "species'_gain_of_bader_electrons_with_the_hole": 0.88, "range_of_the_like_atoms'_initial-state_shifts_from_this_one_eV": [0.0, 0.25], "correction_for_the_hole's_images_already_included_eV": 0.0}}, {"line": "C 1s", "atom": "C4", "which_is": "C in C5H5, bonded to H and 2 C, and to 2 W of the surface", "atoms_like_it_with_itself": 1, "bond_lengths_ang": {"H": [1.08], "C": [1.47, 1.48], "surface W": [2.44, 2.51]}, "height_over_the_clean_face's_outermost_heavy_atom_ang": 2.1, "binding_energy_eV": {"r²SCAN": 284.26, "RPBE": 284.3, "PBEsol": 284.41}, "shifts": [{"from": "free RuCp2's C bonded to H, 2 C and Ru", "eV": {"r²SCAN": -0.9, "RPBE": -1.04, "PBEsol": -0.89}, "initial-state_part_in_r²SCAN_eV": 1.71, "final-state_part_in_r²SCAN_eV": -2.61}], "in_r²SCAN": {"bader_charge_without_and_with_the_hole_e": [-0.31, -1.22], "species'_gain_of_bader_electrons_with_the_hole": 0.85, "correction_for_the_hole's_images_already_included_eV": 0.0}}, {"line": "C 1s", "atom": "C5", "which_is": "C in C5H5Ru, bonded to H, 2 C and Ru", "atoms_like_it_with_itself": 5, "bond_lengths_ang": {"H": [1.08], "C": [1.42, 1.43], "Ru": [2.32]}, "height_over_the_clean_face's_outermost_heavy_atom_ang": 3.8, "binding_energy_eV": {"r²SCAN": 284.31, "RPBE": 284.32, "PBEsol": 284.41}, "shifts": [{"from": "free RuCp2's C bonded to H, 2 C and Ru", "eV": {"r²SCAN": -0.86, "RPBE": -1.01, "PBEsol": -0.9}, "initial-state_part_in_r²SCAN_eV": 1.18, "final-state_part_in_r²SCAN_eV": -2.04}], "in_r²SCAN": {"bader_charge_without_and_with_the_hole_e": [-0.15, -1.25], "species'_gain_of_bader_electrons_with_the_hole": 0.82, "range_of_the_like_atoms'_initial-state_shifts_from_this_one_eV": [-0.06, 0.04], "correction_for_the_hole's_images_already_included_eV": -0.04}}, {"line": "W 4f7/2", "atom": "W6", "which_is": "surface W bonded to 10 W, and to 2 C of the species", "atoms_like_it_with_itself": 2, "bond_lengths_ang": {"W": "2.72 to 3.21", "species C": [2.14, 2.51]}, "height_over_the_clean_face's_outermost_heavy_atom_ang": 0.1, "binding_energy_eV": {"r²SCAN": 31.29, "RPBE": 31.29, "PBEsol": 31.29}, "shifts": [{"from": "the substrate's own line", "eV": {"r²SCAN": -0.1, "RPBE": -0.1, "PBEsol": -0.1}, "initial-state_part_in_r²SCAN_eV": -0.02, "final-state_part_in_r²SCAN_eV": -0.08}], "in_r²SCAN": {"bader_charge_without_and_with_the_hole_e": [0.36, -0.23], "correction_for_the_hole's_images_already_included_eV": 0.0}}, {"line": "W 4f7/2", "atom": "W7", "which_is": "surface W bonded to 10 W, and to C of the species", "atoms_like_it_with_itself": 2, "bond_lengths_ang": {"W": "2.64 to 3.23", "species C": [2.38]}, "height_over_the_clean_face's_outermost_heavy_atom_ang": 0.0, "binding_energy_eV": {"r²SCAN": 31.09, "RPBE": 31.11, "PBEsol": 31.12}, "shifts": [{"from": "the substrate's own line", "eV": {"r²SCAN": -0.3, "RPBE": -0.28, "PBEsol": -0.27}, "initial-state_part_in_r²SCAN_eV": -0.16, "final-state_part_in_r²SCAN_eV": -0.14}], "in_r²SCAN": {"bader_charge_without_and_with_the_hole_e": [0.14, -0.45], "range_of_the_like_atoms'_initial-state_shifts_from_this_one_eV": [0.0, 0.19], "correction_for_the_hole's_images_already_included_eV": 0.0}}, {"line": "W 4f7/2", "atom": "W8", "which_is": "surface W bonded to 10 W, and to Ru of the species", "atoms_like_it_with_itself": 4, "bond_lengths_ang": {"W": "2.72 to 3.25", "species Ru": [2.44]}, "height_over_the_clean_face's_outermost_heavy_atom_ang": 0.0, "binding_energy_eV": {"r²SCAN": 31.19, "RPBE": 31.2, "PBEsol": 31.2}, "shifts": [{"from": "the substrate's own line", "eV": {"r²SCAN": -0.2, "RPBE": -0.19, "PBEsol": -0.19}, "initial-state_part_in_r²SCAN_eV": -0.19, "final-state_part_in_r²SCAN_eV": -0.01}], "in_r²SCAN": {"bader_charge_without_and_with_the_hole_e": [0.14, -0.47], "range_of_the_like_atoms'_initial-state_shifts_from_this_one_eV": [-0.02, 0.17], "correction_for_the_hole's_images_already_included_eV": 0.0}}], "agreement_of_the_functionals": {"shifts_whose_sign_they_agree_on": 7, "shifts_whose_sign_they_disagree_on": 0, "other_shifts_within_0.1_eV_of_zero_in_one_or_more": 1, "their_mean_span": "0.10 eV, or 13% of the shifts' mean size"}, "clean_face's_top_atoms'_binding_energies_in_r²SCAN_eV": ["W bonded to 10 W, 0.0 Å deep: 31.16", "W bonded to 14 W, 2.2 Å deep: 31.40"], "structure": {"about": "In Å, with z along the outward normal. The atoms with lines are numbered, and the rest of the species and the slab's nearest atoms follow.", "cell_ang": [[10.951, 0.0, 0.0], [-3.65, 10.325, 0.0], [0.0, 0.0, 21.0]], "atoms": ["Ru1 0.00 0.00 0.00", "C2 4.94 -1.03 0.36", "C3 4.11 0.19 0.27", "C4 5.00 1.37 0.28", "C5 -0.52 1.07 2.00", "W6 6.49 1.27 -1.74", "W7 7.36 -1.36 -1.88", "W8 0.98 1.31 -1.81", "C 0.86 0.75 2.03", "C 0.98 -0.67 1.98", "C -0.33 -1.23 1.96", "C -1.26 -0.15 1.96", "H -0.93 2.07 2.01", "H 1.68 1.46 2.07", "H 1.89 -1.24 2.00", "H -0.58 -2.28 1.93", "H -2.33 -0.23 1.96", "C 6.31 -0.54 0.09", "C 6.39 0.92 0.37", "H 4.70 2.30 0.74", "H 3.13 0.22 0.71", "H 4.74 -1.79 1.11", "H 7.16 -1.18 0.38", "H 7.10 1.35 1.07", "W 4.58 -1.31 -1.73", "W 3.72 1.31 -1.79", "W -0.90 -1.35 -1.82", "W 6.41 -2.59 -4.01", "W 8.26 -0.02 -4.01", "W 8.25 -3.90 -1.88", "W 1.90 2.57 -4.03", "W -1.75 1.29 -1.80", "W 0.05 -0.02 -4.02", "W 0.04 3.88 -1.85", "W 5.53 3.87 -1.88", "W 1.82 -1.33 -1.82", "W 7.36 2.56 -4.04", "W 5.52 -0.02 -4.03", "W 9.16 -2.62 -4.05", "W -0.85 2.56 -4.02", "W 2.79 -0.02 -4.00", "W 8.27 3.84 -1.87", "W 2.79 3.87 -1.87", "W 5.51 -3.90 -1.86", "W 4.63 2.56 -4.01"]}, "run_times": ["the ground state of a slab in VASP, in PBEsol and then RPBE and then r²SCAN (85 atoms): 5,324 s on 16 vCPUs (AMD EPYC).", "a core hole of a slab in VASP, in PBEsol and then RPBE and then r²SCAN, 8 runs (85 atoms): 3,558 to 8,746 s each on 16 vCPUs (AMD EPYC, Intel Xeon)."]}